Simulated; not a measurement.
{"formula": "TlAl(CO3)2", "space_group": "R-3", "property": "spin–orbit splittings at the band edges", "method": {"name": "r²SCAN with spin–orbit coupling", "program": "dft", "known_error": "In our tests on 11 semiconductors with no atom heavier than tellurium, r²SCAN's split-off energies were typically 5% under the measured ones (in Carrier and Wei, arXiv:cond-mat/0403409), while its gaps are usually too narrow, and its spin splittings have had only one test against measurement (Sakano et al., arXiv:1205.3005)."}, "notes": ["The bands, and so the gap, were made self-consistent with spin–orbit coupling, with no atom moved.", "The crystal has an inversion, which with time reversal keeps every level twofold, so no band's spins are split.", "Coordinates of k are in the reciprocal axes of the conventional cell.", "The remaining notes are on the crystal's structure and ground state.", "The gap in r²SCAN is typically 20 to 30% too narrow, by our tests.", "With spin–orbit coupling a gap in r²SCAN is usually too narrow, so it needn't be nearer the real one than the gap without."], "structure": {"cell": {"a": 4.698, "c": 19.049}, "sites": [["Tl", "3a", 0, 0, 0], ["Al", "3b", 0, 0, 0.5], ["C", "6c", 0, 0, 0.222], ["O", "18f", 0.0342, 0.4315, 0.8908]], "relaxed_in": "r²SCAN", "starting_structure": "a calculated one, made by putting other elements into a structure from the Materials Project or the Crystallography Open Database and relaxing it with the learned potential PET-OMat"}, "values": {"r²SCAN_gap_without_the_coupling_eV": 4.47, "r²SCAN_gap_with_the_coupling_eV": 4.24, "valence_top_at": "near k = (0.28, 0.18, 0.97)", "conduction_bottom_at": "zone-boundary point k = (0.5, 0, 0.5)", "valence_spin_splitting_meV": 0, "valence_spin_splitting_coefficient_α_eV_Å": 0, "conduction_spin_splitting_meV": 0, "conduction_spin_splitting_coefficient_α_eV_Å": 0}, "ground_state": {"method": "r²SCAN", "program": "dft", "energy_above_hull_meV_per_atom": 0, "magnetic_order": "none"}, "notes_on_the_results": {"notes": ["Without the coupling, neither edge is a threefold level that lies clear of the other bands, so no split-off energy is given."]}, "run_times": {"this_property": ["r²SCAN+SOC single point with band energies (10 atoms, 81 k-points, with a search for the band edges over many further k-points): 8 s on 16 vCPUs (AMD EPYC)."]}}